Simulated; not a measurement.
{"formula": "Cu6TaNbSe8", "space_group": "F-43m", "property": "point defect", "of": {"defect": "W on Ta's site"}, "method": {"name": "HSE06 supercell at one k-point, with the atoms held where r²SCAN left them after a search in PBEsol, and corrected for its size", "program": "VASP 6.6.1, with our DFT code for the band gap and the permittivities, and pydefect 0.10.1 for the correction"}, "notes": ["Where W has a partly filled d or f shell, its levels are less sure, since its structures and spins come from semilocal functionals, and a hybrid too can misplace such a shell.", "Only the nearest neighbours are listed, so longer bonds may be left out.", "Spin–orbit coupling is left out, though it is strong in the 5d shell of W, so any level or spin that involves that shell is less sure.", "The remaining notes are on the crystal's structure and ground state.", "r²SCAN puts Cu's and Ag's filled d levels too high, so such a compound's gap is typically 0.6 to 1.1 eV too narrow, and can close."], "structure": {"cell": {"a": 11.33}, "sites": [["Cu", "24f", 0.2503, 0, 0], ["Ta", "4a", 0, 0, 0], ["Nb", "4b", 0.5, 0.5, 0.5], ["Se", "16e", 0.1245, 0.1245, 0.1245], ["Se", "16e", 0.6247, 0.6247, 0.6247]], "relaxed_in": "r²SCAN", "starting_structure": "a calculated one from the Materials Project"}, "values": {"host_band_gap_eV": 2.3, "stable_charges": [1, 0], "further_charges_may_be_stable": true, "transition_levels": [{"charges": "+1/0", "above_valence_band_eV": 1.4, "below_conduction_band_eV": 0.9}]}, "ground_state": {"method": "r²SCAN", "program": "our DFT code", "energy_above_hull_meV_per_atom": 0, "magnetic_order": "none"}, "notes_on_the_results": {"notes": ["Charges from +1 to −3 were calculated, in a supercell of 64 atoms whose images lie 11.3 Å apart. There, at one mean-value k-point, away from Γ, VASP relaxed 19 defect structures with PBEsol, and then, with r²SCAN, the best at each charge that the defect held. A relaxation stops, often at its first step in the second functional, once it is predicted to gain under 4 meV more in the first or 8 meV in the second, and that gain is counted. One that runs out of steps may have up to 50 meV left. The size correction (after Kumagai and Oba) uses a static permittivity of 7.0.", "VASP then ran HSE06 on four of the defect's structures and on the perfect cell, with the atoms held. Those are the states that were stable in r²SCAN or might become so, with any other spin that lay lowest in PBEsol but that neither of the two could hold, and the hybrid hasn't tested any other charge. The valence-band top is the perfect cell's highest level, moved by r²SCAN's step from its k-point to the true top, and the gap of 2.3 eV is HSE06's by our DFT code. These values leave out spin–orbit coupling, which narrows the ground state's gap by 0.02 eV.", "As the Fermi level rises through the gap, the defect's charge goes from +1 to 0. (+1/0) lies 1.40 eV above the valence-band top and 0.90 eV below the conduction-band bottom. No negative state was found to be stable in the gap (but no starting structure put a second electron into the first one's distortion).", "Counting from the valence-band top, the study from r²SCAN's energies, in the same gap, has (+1/0) at 1.37 eV. That study's energy at a charge of 0 isn't plain r²SCAN's, whose self-interaction tends to spread a carrier. The trapped electron's energy is taken from its orbital, as calculated in the same structure without that carrier. Not all of that study's levels are settled.", "At a charge of +1, it has 4 Se at 2.39 Å and 6 Cu at 2.82 Å, where Ta had 4 Se at 2.44 Å and 6 Cu at 2.84 Å. At a charge of 0, with one unpaired electron and 73% of the atoms' spin on one W, it has 4 Se at 2.42 Å and 6 Cu at 2.83 Å, where Ta had 4 Se at 2.44 Å and 6 Cu at 2.84 Å.", "With self-interaction taken out, the study in r²SCAN traps an electron 0.93 eV from the conduction-band bottom, at a charge of 0. Methods can differ by half an eV or more on such a carrier, even on one structure."], "on_the_method": {"known_error": "Twenty donors' levels were 0.13 eV from measured ones on average, but the eight deeper than 0.1 eV were 0.3 off and the worst 1.2."}}, "run_times": {"this_property": ["Our DFT code, r²SCAN single point (16 atoms, 3×3×3 k-mesh): 14 s on 4 vCPUs (AMD EPYC).", "Our DFT code, HSE06 single point with band energies (16 atoms, 3×3×3 k-mesh, bands at 1 k-point): 56 s on 16 vCPUs (AMD EPYC).", "Our DFT code, r²SCAN single point with band energies (16 atoms, 4×4×4 k-mesh, bands at 4 k-points): 25 s on 4 vCPUs (AMD EPYC).", "Our DFT code, r²SCAN DFPT Γ-point phonons, permittivity and Born charges with their ground state (16 atoms, 4×4×4 k-mesh, further k-points of its own for the field's response): 63 s on 16 vCPUs (AMD EPYC).", "pydefect, finite-size charge corrections, 27 runs: 2 to 4 s each on 4 vCPUs, summing to 64 s.", "Its runs, timed or not, include those on the perfect crystal, and the semilocal search for the defect's structures."]}}